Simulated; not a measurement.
{"formula": "YbSb2O4Cl", "space_group": "P4/mmm", "property": "orbital make-up of the electronic states", "method": {"name": "r²SCAN, with Löwdin's projections of the states", "program": "our DFT code", "known_error": "In our tests on 61 crystals, our DFT code and VASP agreed within 0.05 eV on a centre and 1 point on a share nine times in ten, but another choice of orbitals often changes a share by 10 to 60% of itself, and typically moves a centre by 0.1 eV, or by 0.3 for an early metal's d and 0.7 for a metal's p."}, "notes": ["Our DFT code projects the states on free atoms' orbitals, made orthogonal by Löwdin's method, and our own script averages over energy, so counts and shares are approximate.", "A shell's centre is the mean energy of the middle 80% of its filled states, over all its element's atoms, and its marks are the means around their 10% and 90% points. Its count includes its share of the bonds, so a formally empty shell has one too.", "What a shell has below the lowest energy that is counted, as in the 2s bands of N, O and F, is left out, so its count can be short.", "Energies are from the valence-band top, and states are counted down to −12 eV, or −17 for Sb 5s. A shell may have gaps between its marks, so its centre is a mean and needn't be a level. Weight in a distant band can pull a mark far out, and the centre too.", "The shares of the highest filled and the lowest empty state are means over any states that are degenerate with them. Those within 0.3 eV can differ, since a flatter band nearby can outweigh that state.", "The rest of the states lies in shells that aren't named, such as most elements' outer s, or in no orbital, as between the atoms. Most metals' empty p shells aren't projected on, so their neighbours' counts and shares take in part of that weight.", "The d shell of Yb is wide enough to take in part of the neighbours' states, so its weight in the filled states can be too high.", "These states are calculated without spin–orbit coupling, which would split Sb 5p and Yb 4f, and could mix or swap the make-up of the band edges.", "The remaining notes are on the crystal's structure and ground state.", "r²SCAN binds trivalent Yb too weakly, by about 0.6 eV for each Yb atom beyond its usual error, and divalent YbCl₂ by 0.4, in our tests against measurement. It also puts Yb's filled 4f levels too high, which narrows the gap of a compound of divalent Yb or closes it.", "The ground state's two gaps alone don't show whether spin–orbit coupling has inverted the bands.", "Beside the open 4f shell of trivalent Ce, Eu or Yb, the gap in r²SCAN usually opens at the 4f levels, and was 4 to 8 times too narrow in our tests on five oxides.", "r²SCAN can choose the wrong magnetic order, or give one to a crystal that really has none."], "values": {"filled_shells": {"Yb 5d": {"electrons_per_atom": 1.1, "centre_eV": -4.46, "lower_mark_eV": -7.9, "upper_mark_eV": -1.9}, "Yb 4f": {"electrons_per_atom": 13.1, "centre_eV": -2.07, "lower_mark_eV": -3.0, "upper_mark_eV": -1.1}, "Sb 5s": {"electrons_per_atom": 1.6, "centre_eV": -6.51, "lower_mark_eV": -9.7, "upper_mark_eV": -0.8}, "Sb 5p": {"electrons_per_atom": 1.5, "centre_eV": -4.26, "lower_mark_eV": -5.9, "upper_mark_eV": -1.2}, "O 2p": {"electrons_per_atom": 5.0, "centre_eV": -3.72, "lower_mark_eV": -6.7, "upper_mark_eV": -1.6}, "Cl 3p": {"electrons_per_atom": 5.6, "centre_eV": -2.26, "lower_mark_eV": -4.2, "upper_mark_eV": -1.0}}, "shares_within_0.3_eV_of_the_valence_band_top_percent": {"Cl 3p": 36, "O 2p": 29, "Sb 5s": 20, "Sb 5p": 11, "Yb 4f": 2, "Yb 5d": 1, "the rest": 1}, "shares_within_0.3_eV_of_the_conduction_band_bottom_percent": {"Yb 4f": 88, "O 2p": 9, "Sb 5p": 1, "Cl 3p": 1, "the rest": 1}, "shares_of_the_highest_filled_state_percent": {"Cl 3p": 38, "O 2p": 29, "Sb 5s": 21, "Sb 5p": 11, "Yb 5d": 1, "the rest": 1}, "shares_of_the_lowest_empty_state_percent": {"Yb 4f": 92, "O 2p": 6, "Sb 5p": 1, "the rest": 1}}, "structure": {"cell": {"a": 3.748, "c": 8.762}, "sites": [["Yb", "1a", 0, 0, 0], ["Sb", "2h", 0.5, 0.5, 0.2769], ["O", "4i", 0, 0.5, 0.1567], ["Cl", "1b", 0, 0, 0.5]], "relaxed_in": "r²SCAN", "starting_structure": "a calculated one from the Alexandria database"}, "ground_state": {"method": "r²SCAN", "program": "our DFT code", "energy_above_hull_meV_per_atom": 0, "magnetic_order": "antiferromagnetic"}, "run_times": {"this_property": ["Our DFT code, r²SCAN single point with density of states (16 atoms, 128 k-points, 840-point k-mesh for the density of states, spin-polarised): 1.9 min on 16 vCPUs (Intel Xeon)."]}}